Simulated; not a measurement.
{"formula": "Zn4TeSe3", "space_group": "R3m", "property": "point defect", "of": {"defect": "N on Se's site", "site": ["Se", "3a", 0, 0, 0.061]}, "method": {"name": "HSE06 supercell at one k-point, with the atoms held where r²SCAN+rVV10 left them after a search in PBEsol, and corrected for its size", "program": "VASP 6.6.1, with our DFT code for the band gap and the permittivities, and pydefect 0.10.1 for the correction", "known_error": "Only two deep acceptors' levels were checked, which were 0.06 and 0.13 eV deeper than measured."}, "notes": ["Only the nearest neighbours are listed, so longer bonds may be left out.", "The remaining notes are on the crystal's structure and ground state.", "Without spin–orbit coupling, a narrow gap in r²SCAN+rVV10 of a compound of Sb, Te, Hg or Tl can be too wide as well as too narrow.", "With spin–orbit coupling a gap in r²SCAN+rVV10 is usually too narrow, so it needn't be nearer the real one than the gap without."], "caution": "Some of these results are doubtful; see the notes after them.", "values": {"host_band_gap_eV": 1.52, "stable_charges": [0, -1], "transition_levels": [{"charges": "0/-1", "above_valence_band_eV": null, "below_conduction_band_eV": null}]}, "structure": {"cell": {"a": 4.07, "c": 39.843}, "sites": [["Zn", "3a", 0, 0, 0], ["Zn", "3a", 0, 0, 0.2418], ["Zn", "3a", 0, 0, 0.4943], ["Zn", "3a", 0, 0, 0.7469], ["Te", "3a", 0, 0, 0.3077], ["Se", "3a", 0, 0, 0.061], ["Se", "3a", 0, 0, 0.5557], ["Se", "3a", 0, 0, 0.8083]], "relaxed_in": "r²SCAN+rVV10", "starting_structure": "a calculated one from the Alexandria database"}, "ground_state": {"method": "r²SCAN+rVV10", "program": "our DFT code", "energy_above_hull_meV_per_atom": 23, "magnetic_order": "none"}, "notes_on_the_results": {"notes": ["Charges from +1 to −1 were calculated, in a supercell of 56 atoms whose images lie 10.8 Å apart. There, at one mean-value k-point, away from Γ, VASP relaxed eight defect structures with PBEsol, and then, with r²SCAN+rVV10, the best at each charge that the defect held. A relaxation stops, often at its first step in the second functional, once it is predicted to gain under 4 meV more in the first or 8 meV in the second, and that gain is counted. One that runs out of steps may have up to 50 meV left. The size correction (after Kumagai and Oba) uses a static permittivity of 9.6 to 9.8 by axis. Of three sites it is on the one that is lowest at a charge of −1, by 0.01 and 0.03 eV in PBEsol. Its other charges were started only there, and on another site its levels may differ.", "VASP then ran HSE06 on two of the defect's structures and on the perfect cell, with the atoms held. Those are the states that were stable in r²SCAN or might become so, and the hybrid hasn't tested any other charge. The valence-band top is the perfect cell's highest level, moved by r²SCAN's step from its k-point to the true top, and the gap of 1.5 eV is HSE06's by our DFT code. These values leave out spin–orbit coupling, which narrows the ground state's gap by 0.27 eV.", "A carrier is widely spread in the hybrid. In so small a cell its exchange with itself and the size correction then make its level too deep, so that isn't settled. In our tests such acceptors came out 0.15 to 0.35 eV deeper than measured.", "As the Fermi level rises through the gap, the defect's charge goes from 0 to −1. (0/−1) isn't settled, and came out 0.12 eV above the valence-band top and 1.40 eV below the conduction-band bottom. No positive state was found to be stable in the gap.", "Counting from the valence-band top, the study from r²SCAN+rVV10's energies, in the same gap, has (0/−1) shallow, about 0.081 eV from the valence-band top by a hydrogen-like model.", "At a charge of −1, it has 4 Zn at 1.97 Å, where Se had 4 Zn at 2.43 to 2.47 Å. At a charge of 0, with one unpaired electron and 86% of the atoms' spin on seven Te, it has 4 Zn at 1.94 to 1.98 Å, where Se had 4 Zn at 2.43 to 2.47 Å.", "At a charge of 0 a carrier has a wide orbital, which in so small a cell gains up to 0.10 eV too much by exchange with itself, so it may be bound that much less."]}, "run_times": {"this_property": ["Our DFT code, r²SCAN single point, 2 runs (8 atoms): 8 s (64 k-points) and 9 s (256 k-points) on 4 vCPUs.", "Our DFT code, r²SCAN single point with band energies, 3 runs (8 atoms): from 7 s (64 k-points, bands at 3 k-points) to 22 s (64 k-points, bands at 48 k-points) on 4 vCPUs, summing to 36 s.", "Our DFT code, HSE06 single point (8 atoms, 100 k-points): 50 s on 16 vCPUs (AMD EPYC).", "Our DFT code, r²SCAN DFPT Γ-point phonons, permittivity and Born charges with their ground state (8 atoms, 128 k-points, 432-point k-mesh for the density and further k-points of its own for the field's response): 63 s on 16 vCPUs (AMD EPYC).", "pydefect, finite-size charge corrections, 9 runs: 1 to 3 s each on 4 vCPUs (AMD EPYC), summing to 25 s.", "Its runs, timed or not, include those on the perfect crystal, and the semilocal search for the defect's structures."]}}